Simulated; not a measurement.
{"film": "amorphous Ga–Zn oxide (Ga:Zn = 1:1)", "defect": "one N in place of an O", "series": "N atoms in place of O in amorphous Ga–Zn oxide (Ga:Zn = 1:1), from site to site", "method": "Plane-wave PAW DFT in our DFT code, at the one k-point (¼, ¼, ¼) and at the film's own fixed lattice. r²SCAN found the structures, with the middle of a smooth cutoff at 330 eV in the searches and then at 540 eV. HSE06, DD-PBE0 and HISS are single points at those structures, at 510 eV. DD-PBE0 has 1/ε∞ = 0.306 of exact exchange, by the film's calculated ε∞, and HISS is a double range-separated hybrid. An even number of electrons was relaxed without spin, and then tested for a lower magnetic state in r²SCAN, but not in the hybrids. \"HSE06, relaxed\" is no single point, but has each structure converged again in HSE06. At each charge DFT relaxed starting structures about the site. Where a first round of those gave a form of the wanted sort, with an even number of electrons, a learned potential proposed more. The lowest form of that sort was taken, which needn't be the lowest in the cell. Where hops were searched, it then settled, step by step, into any lower minimum that it reaches with its charge kept, either over less than 0.2 eV or, if that minimum is no hop away, by a way no higher than its lowest hop. The film wasn't annealed about it. At −1 it's the ion N³⁻ at the chosen O's site, or within 2.5 Å of it. At 0 that N has one hole, and at +1 it's bonded to a neighbouring O, wherever the two then lie. A lone N with two holes, or one that is bonded to several O, wasn't searched. A single hole counts as trapped if two atoms have at least 0.45 of its spin in r²SCAN, by Hirshfeld's moments. r²SCAN tends to spread a hole, and to distort the film too little about it. It may find none where a hybrid would, and the hybrids' single points may bind one too weakly. That, or a missed form, would make the correlation energy U too low. A formation energy has the Fermi level at the same method's conduction edge, counts N from ½N₂ and O from ½O₂ at rest, and has Kumagai and Oba's correction for a charge's images. A level (q/q′) is the Fermi level at which those charges' lowest forms tie. Unless they say otherwise, levels are counted from the same method's conduction edge in the perfect cell, with its atoms at rest, so a positive one is in the band. The valence edge is that cell's highest filled level, and a level under it means that the holes would rather be in the band. Two charges' forms may lie at different places, and what is calculated from both then includes the energy of that move. The edges are from a 2×2×2 mesh through Γ. Electrons that spread over more than a quarter of the atoms are the band's, and give no value. Atoms' charges and spins, lengths and harmonic wavenumbers are r²SCAN's, the last with all but the defect's own atoms held. A free energy adds the ideal gases, those atoms' modes and an O₂'s spin states, less the chosen O's three modes for each O of the film that those atoms include or replace, and no other change in the film's vibrations or edges. To see whether the glass itself had relaxed, each of r²SCAN's forms was undone and relaxed, which can miss a gain. A form one hop away wasn't, and may include one. It's the end of a hop that was recorded, and others may end lower. In, Ga and Zn count as bonded to O, F or N within 2.65, 2.35 and 2.5 Å, and to Cl within 0.35 more. Two anions are bonded within 2.1 Å, or 2.3 with Cl. A metal's count of O leaves out an added O₂. Its bond to O is broken or made if it passes that length by 0.15 Å on both sides. Coordinates are in Å from the middle of the defect's anions, or from the O that has most of a lone hole, as are a form's distances to the chosen site and to other forms. The film's change leaves out any atom that is added or taken out, with its bonds.", "film's_making": "The film is modelled by 8 cubic, periodic and stoichiometric cells of 162 atoms, with no surface and no hydrogen of their own. A learned potential cooled each from a melt, at 10 K/ps from 1,900 to 700 K, at no pressure. r²SCAN relaxed the cells to zero pressure, though a cube keeps a shear stress of about 1 GPa, and aged them: it put a vacancy (neutral, and +2) or a proton at each O, or a hydride beside each metal atom, relaxed, undid that and relaxed again, and kept any form that was over 0.04 eV lower with no O–O or metal–metal bond. A wider search can still find lower ones. A sputtered or ALD film isn't made so, and its structure may differ.", "known_errors": "At 30 sites of ten such defects in three compositions, r²SCAN's search was repeated with up to twice the starts and other random shakes. Of their 55 forms, 51 kept their energy within 0.05 eV. The other four differed by 0.3 to 0.5 eV (20 to 35% of r²SCAN's mean gap), two each way, so a search can miss a lower form. In cells four times as large, relaxed again in r²SCAN at the lower cutoff and with no new search, 55 formation energies moved by 0.13 eV, and 39 levels by 0.12 (root mean squares; both about 9% of that gap). Those of charged added O, of two holes and of two trapped electrons moved by up to 0.5. At the same structures, 16 r²SCAN levels differed in VASP by 0.04 eV, and 47 formation energies by 0.08 (root mean squares; 3 and 6% of that gap). From each method's conduction edge, 27 two-electron levels of added O, and of N, F or Cl in an O's place, lay on average 0.60 eV higher in r²SCAN than in the RPA with G₀W₀'s edge, and 0.42 higher in HSE06 (20 and 14% of G₀W₀'s gap). DD-PBE0's and HISS's differed from the RPA's by 2 and 4% of it (root mean squares).", "lab_check": "No energy or level of this defect in an amorphous film was compared with a measurement, so those and their trends with composition are unchecked. In crystals, the enthalpies of making Zn₃N₂, GaN and InN from their metals' oxides and N₂, with O₂ given off, were compared with measured ones, at 298 K and with r²SCAN's harmonic modes. HSE06's were 8% too low (0.39 eV for each N; a root mean square), which misses our bar of 0.2 eV, DD-PBE0's 8%, r²SCAN's 6% and HISS's 3%. HSE06's changes between metals were off by 22% of the measured changes, within our bar of 50%. In crystalline ZnO, the (0/−1) level's depth under the conduction edge was compared with a measured optical threshold. HSE06's was 45% too shallow (0.95 eV), which misses our bar of 0.3 eV, r²SCAN's 72%, DD-PBE0's 30% and HISS's 27%, though a threshold can overstate a level's depth. There HSE06 puts most of the neutral form's hole on N, as is observed. The level's change between oxides is unchecked. HSE06's gap of amorphous InGaZnO₄ is 21% under measured ones, and DD-PBE0's and HISS's are 8 to 9% over.", "cell": {"atoms": "Ga36 Zn36 O90", "side_Å": 12.66, "film's_density_g/cm³": 5.17}, "site": "cell 6, site 107 (Ga2Zn), an O that was chosen at random, apart from its cell's others", "that_O_in_the_perfect_film": {"its_metals_(and_how_many_O_each_has)": "Ga at 1.80 Å (4 O), Ga at 1.83 Å (4 O), Zn at 1.95 Å (4 O)", "Bader_charge_e": -1.31, "electron's_potential_energy_over_the_mean_at_O_eV": -0.08, "atoms_within_3.5_Å_of_it_xyz": "O 0.00 0.00 0.00; Ga -1.33 -1.22 -0.07; Ga -0.51 1.61 0.70; Zn 1.71 -0.91 -0.22; O 1.31 2.18 0.71; O -1.61 -1.45 -1.88; O -2.78 -0.41 0.66; O 2.82 0.32 -1.15; O 0.12 -0.86 2.94; O -0.83 -2.95 0.46; O 1.40 -1.91 -2.04; O -0.98 3.04 -0.40; O -1.41 1.81 2.27; Ga -0.12 -1.41 -2.93; O 2.16 -2.31 1.10"}, "cell's_gap_eV": {"r²SCAN": 1.76, "HSE06": 2.97, "DD-PBE0": 4.23, "HISS": 3.91, "HSE06, relaxed": 2.98}, "calculated_static_permittivity_in_the_correction": 10.8, "charges": [{"charge": "+1", "starting_structures": "33", "it_is": "N bonded to an O", "bonds": ["O–N at 1.538 Å"], "its_anions": [{"atom": "O", "its_metals_(and_how_many_O_each_has)": "Ga at 1.93 Å (4 O), Zn at 2.32 Å (4 O), Zn at 2.43 Å (4 O)", "Bader_charge_e": -0.88}, {"atom": "N", "its_metals_(and_how_many_O_each_has)": "Ga at 1.90 Å (3 O), Ga at 1.97 Å (3 O), Zn at 2.02 Å (3 O)", "Bader_charge_e": -0.92}], "from_the_chosen_site_Å": 1.69, "film's_change": {"furthest_move": "O by 0.61 Å", "move_over_0.5_Å": "1 O"}, "atoms_within_3.5_Å_xyz": "O 0.01 -0.21 0.74; N -0.01 0.21 -0.74; Ga -1.42 -0.79 -1.53; Ga 1.81 -0.85 1.06; Ga -0.58 2.10 -0.79; Zn 1.61 -0.41 -1.78; Zn -0.91 1.37 2.16; O 2.11 -1.87 -0.51; O -1.56 2.39 0.72; Zn -1.60 -1.56 1.96; O -0.99 -2.58 -1.13; O 2.89 0.59 0.70; O -2.92 0.08 -0.93; O 1.22 2.67 -0.93; Ga 2.33 2.32 0.53", "its_own_atoms'_wavenumbers_cm⁻¹": [747, 654, 621, 481, 320, 262], "formation_energy_eV": {"r²SCAN": 5.72, "HSE06": 5.98, "DD-PBE0": 6.6, "HISS": 6.64, "HSE06, relaxed": 5.98}, "of_which_the_images'_correction_in_r²SCAN_eV": 0.15, "to_add_for_a_free_energy_eV": {"against": "1 bar of N₂ and 0.2 bar of O₂"}}, {"charge": "0", "starting_structures": "7, of which 1 shared their charge with a band, or had no bond to hold it", "its_anions": [{"atom": "N", "its_metals_(and_how_many_O_each_has)": "Ga at 1.84 Å (3 O), Ga at 1.88 Å (3 O), Zn at 1.93 Å (3 O)", "Bader_charge_e": -1.17, "spin": 0.73}], "atoms_with_at_least_0.1_of_the_hole's_spin": [{"atom": "N", "its_metals_(and_how_many_O_each_has)": "Ga at 1.84 Å (3 O), Ga at 1.88 Å (3 O), Zn at 1.93 Å (3 O)", "Bader_charge_e": -1.17, "spin": 0.73, "is_the_defect's_own_atom": true}], "from_the_chosen_site_Å": 0.24, "film's_change": {"furthest_move": "O by 0.10 Å"}, "atoms_within_3.5_Å_xyz": "N 0.00 0.00 0.00; Ga -1.39 -1.18 -0.25; Ga -0.55 1.72 0.51; Zn 1.68 -0.85 -0.43; O 1.27 2.34 0.51; O 0.04 -0.80 2.63; O -2.89 -0.39 0.46; O -1.65 -1.36 -2.07; O -0.93 -2.96 0.22; O 2.80 0.36 -1.37; O -1.45 1.92 2.08; O 1.36 -1.84 -2.26; O 2.13 -2.27 0.88; Ga 1.78 -1.29 2.51; O -1.03 3.13 -0.61; Ga -0.17 -1.35 -3.15", "formation_energy_eV": {"r²SCAN": 4.48, "HSE06": 4.6, "DD-PBE0": 4.62, "HISS": 4.68, "HSE06, relaxed": 4.6}}, {"charge": "−1", "starting_structures": "21", "it_is": "a nitride ion", "its_anions": [{"atom": "N", "its_metals_(and_how_many_O_each_has)": "Ga at 1.80 Å (3 O), Ga at 1.81 Å (3 O), Zn at 1.88 Å (3 O)", "Bader_charge_e": -1.59}], "from_the_chosen_site_Å": 0.22, "film's_change": {"furthest_move": "O by 0.15 Å"}, "atoms_within_3.5_Å_xyz": "N 0.00 0.00 0.00; Ga -1.31 -1.23 0.11; Ga -0.49 1.51 0.87; Zn 1.64 -0.91 0.00; O 1.31 2.23 0.97; O -1.70 -1.57 -1.69; Ga -0.16 -1.44 -2.65; O -2.86 -0.60 0.89; O 2.93 0.16 -0.92; O 1.40 -2.01 -1.87; O -1.00 3.03 -0.16; O -0.88 -3.04 0.64; O 0.13 -0.94 3.19; O -1.39 1.76 2.46; Ga 1.83 2.83 -0.69; O 2.17 -2.38 1.30", "its_own_atoms'_wavenumbers_cm⁻¹": [814, 737, 260], "highest_filled_Kohn–Sham_level,_where_it's_over_the_valence_edge_and_lies_at_the_defect,_from_the_conduction_edge_eV": {"r²SCAN": -0.59, "HSE06": -1.52, "DD-PBE0": -2.7, "HISS": -2.27, "HSE06, relaxed": -1.54}, "formation_energy_eV": {"r²SCAN": 4.05, "HSE06": 3.81, "DD-PBE0": 3.34, "HISS": 3.62, "HSE06, relaxed": 3.79}, "of_which_the_images'_correction_in_r²SCAN_eV": 0.16, "to_add_for_a_free_energy_eV": {"against": "1 bar of N₂ and 0.2 bar of O₂", "100 °C": -0.05}}], "between_the_charges'_forms_in_r²SCAN_Å": {"+1 and 0": 1.5, "+1 and −1": 1.9, "0 and −1": 0.5}, "levels_from_the_conduction_edge_eV": {"(+1/−1)": {"r²SCAN": -0.84, "HSE06": -1.09, "DD-PBE0": -1.63, "HISS": -1.51, "HSE06, relaxed": -1.1}, "(+1/0)": {"r²SCAN": -1.24, "HSE06": -1.38, "DD-PBE0": -1.97, "HISS": -1.96, "HSE06, relaxed": -1.38}, "(0/−1)": {"r²SCAN": -0.43, "HSE06": -0.79, "DD-PBE0": -1.28, "HISS": -1.06, "HSE06, relaxed": -0.81}}, "those_levels_over_the_valence_edge_eV": {"(+1/−1)": {"r²SCAN": 0.93, "HSE06": 1.88, "DD-PBE0": 2.61, "HISS": 2.4, "HSE06, relaxed": 1.88}, "(+1/0)": {"r²SCAN": 0.52, "HSE06": 1.59, "DD-PBE0": 2.26, "HISS": 1.95, "HSE06, relaxed": 1.59}, "(0/−1)": {"r²SCAN": 1.33, "HSE06": 2.18, "DD-PBE0": 2.95, "HISS": 2.85, "HSE06, relaxed": 2.17}}, "correlation_energy_U,_the_second_electron's_level_less_the_first's_eV": {"r²SCAN": 0.82, "HSE06": 0.59, "DD-PBE0": 0.69, "HISS": 0.9, "HSE06, relaxed": 0.58}, "stablest_of_these_charges_at_the_conduction_edge,_before_any_hop": {"r²SCAN": "−1", "HSE06": "−1", "DD-PBE0": "−1", "HISS": "−1", "HSE06, relaxed": "−1"}, "those_methods_agree_on_it": true, "formation_energy_of_this_site's_bare_vacancy,_before_any_settling_elsewhere,_by_charge_eV": {"+2": {"r²SCAN": 4.33, "HSE06": 4.75, "DD-PBE0": 5.89, "HISS": 5.85, "HSE06, relaxed": 4.77}, "0": {"r²SCAN": 3.64, "HSE06": 3.49, "DD-PBE0": 3.62, "HISS": 3.9, "HSE06, relaxed": 3.49}}, "energy_of_filling_it_from_½N₂,_with_electrons_at_the_conduction_edge_eV": {"from charge 0 to −1": {"r²SCAN": 0.42, "HSE06": 0.32, "DD-PBE0": -0.28, "HISS": -0.28, "HSE06, relaxed": 0.3}, "from charge +2 to −1": {"r²SCAN": -0.28, "HSE06": -0.93, "DD-PBE0": -2.55, "HISS": -2.23, "HSE06, relaxed": -0.98}}, "note_on_the_runs": "A run of rough relaxations has up to four, with the time of all and the steps of the longest.", "run_times": ["rough r²SCAN relaxations of a search, in our DFT code, 26 runs (162 atoms): 56 to 2,201 s each on 4 vCPUs (AMD EPYC, Intel Xeon).", "relaxations with a learned potential, and not DFT, 2 runs (162 atoms): 4 to 5 s each on one shared H100.", "r²SCAN relaxation and single point, in our DFT code, 4 runs (162 atoms): 215 to 550 s each on 8 vCPUs (AMD EPYC, Intel Xeon).", "single points in HSE06, DD-PBE0, HISS, with the search for lower states, in our DFT code, 4 runs (162 atoms): 36 to 80 s each on one H100.", "HSE06 relaxation and single point, in our DFT code, 4 runs (162 atoms): 20 to 36 s each on one H100.", "r²SCAN force constants by finite differences, in our DFT code, 3 runs (162 atoms): 204 to 941 s each on 8 vCPUs (AMD EPYC, Intel Xeon).", "the molecule N₂ in each method, with its modes, in our DFT code (2 atoms): 127 s on 8 vCPUs (AMD EPYC).", "the molecule O₂ in each method, in our DFT code (2 atoms): 79 s on one H200.", "single points in r²SCAN, HSE06, DD-PBE0, HISS, with the search for lower states, in our DFT code (162 atoms): 131 s on one H100.", "single points in HSE06, with the search for lower states, in our DFT code (162 atoms): 38 s on one H100."]}